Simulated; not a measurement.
{"formula": "SnS2", "space_group": "P-3m1", "property": "how the gap and the moments change with volume and pressure", "method": {"name": "a calculation under pressure, starting from the crystal as relaxed in PBE", "program": "our DFT code", "run_in": "PBE", "as_run": ["Our DFT code calculated the response to pressure, in PBE."], "in_general": "The crystal is held at 2% less and more volume, or 1% if its gap is narrow, with its shape and atoms relaxed, in the ground state's own method and magnetic order. The gap is that method's own, and not a hybrid's. No slope counts where the two sides differ widely, as when another band edge or spin state takes over. Our DFT code or VASP gives each cell's forces, stress, moments and levels. Our DFT code relaxes the atoms, and our own scripts do so for VASP, whose stress they correct for its cutoff. They also choose the cells and take differences."}, "notes": ["Our DFT code calculated the response to pressure, in PBE.", "These calculations were built for searches that have targets. A number that is said to meet or count for no target, or not to be judged, is one that we don't rely on."], "caution": "Some of these results are doubtful; see the notes after them.", "structure": {"cell": {"a": 3.702, "c": 6.987}, "sites": [["Sn", "1a", 0, 0, 0], ["S", "2d", "1/3", "2/3", 0.2116]], "relaxed_in": "PBE", "starting_structure": "a measured one from the Crystallography Open Database"}, "values": {"gap's_slope_with_the_logarithm_of_the_volume_in_eV": null, "gap's_slope_with_pressure_in_meV_per_GPa": null, "least_direct_gap's_slope_with_the_logarithm_of_the_volume_in_eV": null, "growth_of_the_moments_for_1%_more_volume_in_%": null, "bulk_modulus_under_hydrostatic_pressure_in_GPa": null}, "notes_on_the_results": {"notes": ["Under pressure: the stress doesn't follow the strain smoothly, as happens near a transition, so the numbers that follow may be far off, and don't count as results. With 2% less and more volume (steps of 0.02 in ln V), and the shape and atoms relaxed, the pressure changes by +0.05 and −0.02 GPa, which is a bulk modulus of 1.7 GPa. Each 1% of volume changes a by 0.01% and c by 0.98%. Since layers, chains and molecules are too easily squeezed without dispersion forces, that modulus can't be trusted, and nor can a slope per GPa, so neither counts for a target. The PBE gap changes by −5 meV when squeezed and by +5 meV when stretched, so dE/d ln V is 0.25 eV and dE/dP is −149.4 meV per GPa. The least direct gap changes by +2 meV when squeezed and by −1 meV when stretched, so its dE/d ln V is −0.07 eV and its dE/dP is 43.6 meV per GPa."], "on_the_method": {"caveats": ["Its layers, chains or molecules are all but unbound in this functional, so its volume probably depends on where the relaxation stopped."]}}, "run_times": {"this_calculation": ["Our DFT code, PBE relaxation in a fixed cell, 5 runs (3 atoms, 576 k-points): from 6 s to 14 s (both of those: 3 steps) on 4 vCPUs (Intel Xeon), summing to 40 s.", "Our DFT code, PBE single point with band energies, 3 runs (3 atoms, 144 k-points, bands at 54 k-points): 2 s each on 4 vCPUs (Intel Xeon), summing to 6 s.", "Together these used 3.1 vCPU-minutes."]}}